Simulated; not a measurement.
{"formula": "EuCdPb", "space_group": "P6_3mc", "property": "dilute substitutional solute", "of": {"solute": "Ir"}, "method": {"name": "r²SCAN supercell, relaxed in a fixed cell and corrected for its strain", "program": "dft", "known_error": "In pure non-magnetic metals, plain r²SCAN missed 22 measured heats of solution by 0.13 eV on average and up to 0.5, 32 changes of volume by 0.6 Å³ and up to 3.8, with transition metals' the worst, and 18 bindings with a vacancy by 0.07 eV and up to 0.2, and all three heats at saturation were 0.3 to 0.7 eV too high; no compound was checked; no magnet was checked in this functional."}, "notes": ["One atom of Ir took the place of one of Pb or Cd or Eu in a ferromagnetic supercell of 48 atoms that repeats every 10.0 Å, and the atoms were relaxed in the fixed cell. Each of three unlike sites was calculated.", "The values leave out spin–orbit coupling.", "The remaining notes are on the crystal's structure and ground state.", "r²SCAN puts Eu's filled 4f levels too high, which narrows the gap of a compound of divalent Eu or closes it, and its volume can be 5% too small.", "r²SCAN can choose the wrong magnetic order in a metal."], "caution": "The crystal's structure or ground state is in some doubt; see the notes after the results.", "structure": {"cell": {"a": 5.025, "c": 7.967}, "sites": [["Eu", "2a", 0, 0, 0], ["Cd", "2b", "1/3", "2/3", 0.2009], ["Pb", "2b", "1/3", "2/3", 0.7917]], "relaxed_in": "r²SCAN", "starting_structure": "a calculated one from the Materials Project"}, "values": {"replaces": "Pb", "heat_of_solution_from_its_element_eV": 0.47, "chemical_potential_of_the_replaced_atom_for_that_heat_from_its_element_eV": -0.78, "replaces_at_saturation": "Cd", "heat_of_solution_at_saturation_eV": 0.96, "change_of_volume_Å3_per_solute_atom": -15.9, "solute_moment_μB": -0.3}, "ground_state": {"method": "r²SCAN", "program": "dft", "energy_above_hull_meV_per_atom": 0, "magnetic_order": "ferromagnetic", "kind_of_order_is_decided_in_this_method": false}, "notes_on_the_results": {"notes": ["Its heat of solution on Pb is 0.47 eV, counted from fcc Ir (space group Fm-3m). That is for the growth of the host that favours the solute most, with a chemical potential, counted from the element at 0 K, of −0.78 eV for Pb, in equilibrium with solid EuCd₂ from the Materials Project and solid Eu₂CdPb from the Materials Project. The heat would be 0.66 eV on Cd and 2.60 eV on Eu, in the growth that favours each. So those differences needn't be site preferences. The Ir prefers the site of Pb to that of Cd by 0.27 eV where the host is grown poorest in Pb, the site of Cd to that of Pb by 0.31 eV where it is poorest in Cd, and the site of Cd to that of Pb by 0.20 eV where it is poorest in Eu. At saturation the heat on Cd is 0.96 eV, with chemical potentials, counted from the elements at 0 K, of −0.31 eV for Ir and −0.29 eV for Cd, in equilibrium with solid EuPb₃ from the Materials Project, solid EuPb (structure by analogy) and solid EuIr₂ from the Materials Project. That heat depends on how stable solid EuPb really is, for which only a predicted structure was used. The higher the heat at saturation, the less dissolves.", "With the Ir on Pb, relaxing moves the nearest atoms: 4 Cd by between 0.14 Å inwards and 0.66 Å outwards; 3 Eu by 0.48 Å inwards. The Ir ends 0.30 Å off the site, and as nearest neighbours has 4 Cd at 2.80 to 4.22 Å and 6 Eu at 3.03 to 3.42 Å. By the cell's stress and the host's bulk modulus, each atom of Ir would shrink the crystal by 15.9 Å³, or 55% of a mean atom's volume. For the fixed cell's strain, 0.02 eV has been taken off its energy there. The Ir has a moment of 0.32 μB, against the host's. It changes the crystal's net moment by −0.46 μB.", "On Cd the Ir would change the volume by −15.8 Å³, has next to no moment, and has 4 Pb at 2.84 to 3.06 Å and 3 Eu at 3.11 Å. On Eu it would change the volume by +0.0 Å³, ends 1.65 Å off the site, has a moment of 0.14 μB against the host's, and has 1 Eu at 2.60 Å, 3 Cd at 2.80 Å and 3 Pb at 2.92 Å.", "No site between the atoms was calculated. Each cell was relaxed again after the Ir had been pushed 0.3 Å off its place, so that no symmetry could hold it. That gained no more than 0.02 eV. A lower form may still have been missed. Zero-point motion and the entropy of vibrations are left out.", "The remaining notes are on the crystal's structure and ground state.", "Learned potentials relaxed some other structures of this formula and put them higher, and DFT didn't calculate them, so one may still be lower.", "The magnetic order is undecided, since the lowest states are too close to rank with confidence.", "Spin–orbit coupling takes the ground state's density of states at the Fermi level from 0.13 to 0.20 per eV per atom."]}, "run_times": {"this_property": ["Choice of a supercell: 3 s on 16 vCPUs (AMD EPYC).", "r²SCAN single point, 3 runs (6 atoms, 1,152 k-points, spin-polarised): 56 to 67 s each on 4 vCPUs (Intel Xeon), summing to 3.0 min.", "r²SCAN single point, 9 runs (48 atoms, spin-polarised): from 61 s (18 k-points) to 11 min (144 k-points) on 16 vCPUs, summing to 27 min.", "r²SCAN relaxation in a fixed cell, 9 runs (48 atoms, 18 k-points, spin-polarised): from 93 s (4 steps) to 4.8 min (6 steps) on 16 vCPUs, summing to 32 min.", "Together these used 16 vCPU-hours.", "Its runs, timed or not, include those on the perfect crystal, but not any shared ones behind its elements' energies and its competing phases."]}}